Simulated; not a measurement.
{"formula": "PmYbS3", "space_group": "Cmcm", "property": "relaxed structure and formation energy", "method": {"name": "r²SCAN", "program": "our DFT code", "known_error": "On compounds of trivalent lanthanides with 4f in the core in our tests, it missed measured volumes by 1.5% and five formation enthalpies by 0.1 eV per atom on average. Its competing phases and elements may have used any of our builds. Put on one zero, their energies agreed within 0.13 meV per atom in nine of ten, but about one magnetic run in fifty ended in another state."}, "notes": ["A learned potential took the relaxation's first steps, and DFT finished it. No distortion of lower symmetry was looked for, except any that an order of spins or orbitals brings, so the crystal may be unstable against one.", "The values with spin–orbit coupling rest on a further run, with no atom moved and the spins started along c. All the others leave it out. The coupling's change in the states at the Fermi level is from a coarse mesh of k-points, which in our tests left it up to 0.06 per eV per atom off.", "The hull is built from a list of measured and predicted phases of these elements, in the same method. Most of those were relaxed by a learned potential and then loosely by DFT, which in a few left the potential's cell as it was.", "The density takes Pm's mass number as 145.", "A label such as S1 counts that element's sites, in the structure's order.", "The formation energy is relative to double hcp Pm, fcc Yb and orthorhombic S₈.", "Pm is calculated as trivalent, with its 4f electrons held in the core, so their moment and levels are left out. Its PAW file is pslibrary's, regenerated with an added f projector that was set by agreement with VASP.", "Promethium has no stable isotope, so this crystal is radioactive.", "Its values with spin–orbit coupling are our DFT code's without it, plus the changes that VASP finds in r²SCAN, since our DFT code can't add it with our PAW files that hold 4f electrons in the core.", "r²SCAN can give a metal moments that are too large, or that the real one lacks, and can choose the wrong order."], "caution": "Some of these results are doubtful; see the notes after them.", "values": {"formation_energy_eV_per_atom": -2.226, "energy_above_hull_meV_per_atom": 21, "band_gap_eV": 0.0, "states_at_fermi_level_per_eV_per_atom": 0.15, "unenhanced_sommerfeld_coefficient_mJ_per_K2_per_mol_of_atoms": 0.35, "density_g_per_cm3": 5.96, "volume_Å3_per_atom": 23.07, "magnetic_order_without_the_4f_moments_of_Pm": "antiferromagnetic", "kind_of_order_is_decided_in_this_method": true, "net_moment_without_the_4f_moments_of_Pm_μB_per_formula_unit": 0.0, "formation_energy_with_spin_orbit_eV_per_atom": -2.232, "band_gap_with_spin_orbit_eV": 0.0, "states_at_fermi_level_with_spin_orbit_per_eV_per_atom": 0.25, "dimensions_of_bonding": 3, "is_polar": false, "nearest_neighbours_Å": {"Yb–S": 2.62, "Pm–S": 2.78}, "neighbours": {"Pm": "8 S (2 at 2.78, 4 at 2.94 and 2 at 3.27 Å)", "Yb": "6 S (2 at 2.62 and 4 at 2.72 Å) [YbS₆ octahedron, angles 86 to 94°]", "S1": "2 Yb at 2.62 Å and 2 Pm at 2.78 Å", "S2": "2 Yb at 2.72 Å and 3 Pm (2 at 2.94 and 1 at 3.27 Å)"}, "shortest_distances_of_other_pairs_Å": {"Pm–Pm": 3.87, "Yb–Yb": 3.87, "Pm–Yb": 3.96}, "lowest_mixture_of_other_formulas": [{"formula": "Yb8S11", "space_group": "Cmcm", "share_of_atoms": 0.475, "formation_energy_eV_per_atom": -2.197, "structure_is_by_analogy": true}, {"formula": "Pm2S3", "space_group": "Pnma", "share_of_atoms": 0.375, "formation_energy_eV_per_atom": -2.397, "structure_is_by_analogy": true}, {"formula": "PmS2", "space_group": "P2_1/c", "share_of_atoms": 0.15, "formation_energy_eV_per_atom": -2.029, "structure_is_from": "the Materials Project"}], "energy_above_that_mixture_meV_per_atom": 21}, "structure": {"cell": {"a": 3.872, "b": 12.571, "c": 9.479}, "sites": [["Pm", "4c", 0, 0.2524, 0.25], ["Yb", "4a", 0, 0, 0], ["S", "4c", 0, 0.9114, 0.25], ["S", "8f", 0, 0.3563, 0.5665]], "relaxed_in": "r²SCAN", "before_relaxation": {"source": "a guess, made by putting other elements into another crystal's structure, and relaxing or resizing it with learned potentials", "space_group": "Cmcm", "cell": {"a": 3.851, "b": 12.587, "c": 9.427}, "sites": [["Pm", "4c", 0, 0.253, 0.25], ["Yb", "4a", 0, 0, 0], ["S", "4c", 0, 0.9119, 0.25], ["S", "8f", 0, 0.3578, 0.5639]]}}, "notes_on_the_results": {"notes": ["The states at the Fermi level are averaged over about 0.1 eV. Its bands overlap so little that this average may be what gives it most of them, so they and the Sommerfeld coefficient are only rough.", "Through its 8 S, Pm shares faces with 2 Pm, edges with 4 Pm and 6 Yb, and corners with 4 Yb. Through its 6 S, Yb shares edges with 6 Pm and 2 Yb, and corners with 4 Pm and 2 Yb (Yb–S–Yb 130°).", "Another structure of this formula, one built by analogy in space group Pnma, lies 26 meV per atom above the crystal.", "The relaxed crystal is itself among the listed phases, one built by analogy with a form of CeYbS₃.", "Holding 4f in the core leaves false steps in formation energy from one lanthanide to the next. The energy above the hull mostly cancels these steps. r²SCAN binds trivalent Yb too weakly, by about 0.6 eV for each Yb atom beyond its usual error, and divalent YbCl₂ by 0.4, in our tests against measurement. It also puts Yb's filled 4f levels too high, which narrows the gap of a compound of divalent Yb or closes it. A frozen 4f shell overstates the lanthanides' contraction.", "Any gap is under 0.05 eV, as the valence and conduction bands touch or nearly do.", "In VASP's r²SCAN it has no gap with spin–orbit coupling, as the valence and conduction bands touch.", "With an open 4f shell on Yb, the crystal may really have a gap: in our tests r²SCAN left none in NaYbS₂, to which HSE06 gave 2.2 eV."]}, "run_times": {"relaxation_and_ground_state": ["The learned potential PET-OMat, first guess at the structure, which DFT may not use (10 atoms): 9 s on 4 vCPUs (AMD EPYC).", "Our DFT code, r²SCAN single point, 6 runs (10 atoms): from 12 s (144 k-points, light settings) to 30 s (162 k-points, spin-polarised, light settings) on 4 vCPUs (Intel Xeon), summing to 2.4 min.", "Our DFT code, r²SCAN single point, 12 runs (spin-polarised): from 9 s (10 atoms, 144 k-points, light settings) to 2.5 min (20 atoms, 320 k-points) on 16 vCPUs (Intel Xeon), summing to 9.4 min.", "Our DFT code, r²SCAN relaxation (10 atoms, 160 k-points, spin-polarised, 6 steps): 34 s on 16 vCPUs (Intel Xeon).", "Our DFT code, r²SCAN single point with band energies, 2 runs (20 atoms, 320 k-points, spin-polarised): 2.1 min (bands at 26 k-points) and 2.8 min (bands at 168 k-points) on 16 vCPUs (Intel Xeon)."]}}